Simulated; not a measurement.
{"step": "Ti(N(CH3)2)2(NH2)Cl2* → Ti(N(CH3)2)2(HCl)(NH)Cl*", "face": "TiN(100)", "about": "Part of a network of reactions for the thermal atomic layer deposition of TiN on itself. The slab was cut from the crystal at rev-vdW-DF2's lattice (a = 4.230 Å), and is 6.4 Å thick, with its lowest 50% of atoms held and N and Ti outermost. In rev-vdW-DF2 it had the lowest surface energy of 6 endings with the film's own formula, of 6 low-index faces that aren't polar, each in its smallest cell. In rev-vdW-DF2's tests of this slab with Cl, CO and an adatom, a finer k-mesh than the energies' moved an energy of adsorption by up to 0.03 eV (1.4%), a wider cell (where the site was the same) by 0.010 eV (0.5%), and more held layers by 0.12 eV (6.2%), where the percentages are of those energies' mean size. Its low work function can bring the program's warning of density in the vacuum, but 7.5 Å more vacuum moved the energies of NH₃, NH₂ and Br by under 0.001 eV (0.1% of their binding). Vibrations are taken on a rigid slab, so by the reduced mass the stretch of a bond to one of its N, other than H's, can be a quarter or more too low.", "method": "Plane-wave PAW DFT in our DFT code. rev-vdW-DF2 made the structures and vibrations, from starts that learned potentials proposed, and r²SCAN+rVV10, optB88-vdW and RPBE are single points on those structures. optB88-vdW is close kin to rev-vdW-DF2, so their agreement shows little, and RPBE has no dispersion, so it binds large fragments too weakly. A star marks what is adsorbed. Each fragment is alone in its cell on a clean face, where a film that grows is crowded and rough. Energies are electronic, with no zero-point energy unless they say so. The slab is Ti60N60, with its lowest 60 atoms held, in a cell of 1.34 nm² by 25 Å, with a dipole correction. Its k-mesh is 2×2 shifted for structures and 2×2 shifted for energies, which are extrapolated from a Gaussian smearing of 0.2 eV. Each energy had a search for lower electronic states. rev-vdW-DF2's also tested for a magnet, and the other methods have spin only where it found one. Wavenumbers are with the slab held still, so by the reduced mass the stretch of a bond to one of its atoms is too low, by up to about half where that atom is much the lighter. Reactants and products are each at their lowest found, and apart, from runs that aren't among those timed here. Atoms count as bonded within 1.22 times the sum of their covalent radii plus 0.1 Å, and hollows of different stacking aren't told apart.", "search": "The learned potential PET-MAD began 18 scans and 40 guesses with the bonds half made, and refined the lowest, which it also tried at 24 other places. Another learned potential climbed from 32 copies of the lowest tops. DFT tried 1 of the lowest paths, and a lower one may exist. Moves between sites and conformers are taken to be faster than the step. One calculator jumped between all these structures, which is the likely cause of any warning on its trajectory's energy.", "known_errors": ["Against 15 barriers of small molecules on Ru, Rh, Ir and NiAl, derived from measurements (three are those of functionals that match molecular beams, one of them RPBE), the mean absolute error was 0.41 eV (46% of the mean size) in rev-vdW-DF2, 0.50 (55%) in r²SCAN+rVV10, 0.35 (39%) in optB88-vdW and 0.16 (18%) in RPBE. On average rev-vdW-DF2 put the 7 from the gas 0.56 eV (77%) too low, the 5 splittings on the surface 0.29 eV (31%) too low and the 3 recombinations 0.28 eV (22%) too high. In rev-vdW-DF2, 29 differences between them of over 0.2 eV (0.87 on average) were 58% off, and 86% had the right sign. So rev-vdW-DF2 missed our pass mark (0.2 eV and 25%, with differences under 50% off and 85% right in sign). RPBE met it. Trends between faces are barely tested. No measured case had a halogen, a precursor or a large ligand, or was on Mo or a silicide.", "In all 26 whole reactions that were checked against tabulated enthalpies (of metal halides, carbonyls and RuO₄), all four methods put the way from the gaseous precursor to the film too far uphill, by a mean 1.6 to 1.9 eV a molecule (47% to 57% of the mean size). Their spread doesn't show this error, and how it's shared among the steps is unknown.", "A random 162 steps were searched again on PET-MAD alone, about three times as hard and from another seed. In rev-vdW-DF2 its top was over 0.1 eV lower (about 14% of a typical barrier) in 24, and that much higher in 11. Only 10 of the lower ones were converged saddles that lead to the products, and those were at most 0.5 eV lower.", "As a test of the program alone, VASP made r²SCAN+rVV10 single points on the same structures for 1099 steps of smaller fragments without spin. Its barriers differed from our DFT code's by a mean 0.004 eV (0.6% of their mean size), and by at most 0.03."], "outcome": "On the lowest proposed path DFT couldn't converge this step's saddle, so the barrier is only an estimate, which may be too high or too low. The top is no stationary point: DFT relaxed it with its reacting coordinates held where PET-MAD's path was highest, and with springs on any other bond within the adsorbate that was about to part. ", "reaction_energy_eV": {"rev-vdW-DF2": 1.4, "r²SCAN+rVV10": 1.54, "optB88-vdW": 1.42, "RPBE": 1.33, "range": "0.21 eV, 15% of their mean size (0.14 eV without RPBE)", "signs": "agree"}, "in_rev-vdW-DF2": {"apart": {"Ti(N(CH3)2)2(NH2)Cl2*": "Ti to 1 N and 4 Ti; N to 1 Ti (×3); Cl to 1 Ti", "Ti(N(CH3)2)2(HCl)(NH)Cl*": "Ti to 1 N and 4 Ti; N to 1 Ti (×3); Cl to 1 Ti"}, "at_the_top": {"bonds_to_the_slab_Å": {"Ti1–N(s)": [1.97], "Ti1–Ti(s)": [2.85, 2.98, 3.0, 3.12], "N6–Ti(s)": [2.23], "N15–Ti(s)": [2.22], "Cl20–Ti(s)": [2.53], "N22–Ti(s)": [2.0]}, "own_bonds_Å": {"Ti1–N6": 2.21, "C2–N6": 1.47, "N6–C7": 1.46, "Ti1–N15": 2.19, "C11–N15": 1.47, "N15–C16": 1.47, "Ti1–Cl20": 2.49, "Ti1–Cl21": 2.83, "Ti1–N22": 1.86, "Cl21–H24": 1.29}, "bader_charge_e": -0.99, "bader_charges_e": {"Ti1": 1.83, "C2": 0.3, "N6": -1.14, "C7": 0.32, "C11": 0.3, "N15": -1.14, "C16": 0.31, "Cl20": -0.7, "Cl21": -0.28, "N22": -1.27}, "work_function_eV": {"clean": 3.18, "with_it": 3.27}, "d_band_centre_of_the_bonded_atoms_when_clean_eV": 0.79, "largest_move_of_a_slab_atom_Å": 0.25}}, "run_times": ["a search for a fragment's poses with the learned potential PET-MAD (144 atoms): 1,087 s on 16 vCPUs (AMD EPYC).", "a search for a step's saddles with the learned potential PET-MAD (144 atoms): 3,061 s on 16 vCPUs (AMD EPYC).", "rev-vdW-DF2 search for a saddle and its ends in our DFT code, with the learned potential PET-MAD choosing the steps (144 atoms): 5,672 s on 16 vCPUs (AMD EPYC).", "rev-vdW-DF2 relaxation of a slab in our DFT code (120 atoms): 53 s on 16 vCPUs (AMD EPYC).", "rev-vdW-DF2 single point on a slab in our DFT code, with a search for lower electronic states, 3 runs (120 to 144 atoms): 85 to 958 s each on 16 vCPUs (AMD EPYC, Intel Xeon).", "r²SCAN+rVV10 single point on a slab in our DFT code, with a search for lower electronic states, 2 runs (120 to 144 atoms): 297 to 338 s each on 16 vCPUs (Intel Xeon).", "optB88-vdW single point on a slab in our DFT code, with a search for lower electronic states, 2 runs (120 to 144 atoms): 51 to 63 s each on 16 vCPUs (AMD EPYC).", "RPBE single point on a slab in our DFT code, with a search for lower electronic states, 2 runs (120 to 144 atoms): 45 to 89 s each on 16 vCPUs (Intel Xeon).", "searches for saddles and their ends with a learned potential, and not DFT (144 atoms): 41 s on one shared H100.", "rev-vdW-DF2 force constants of an adsorbate by finite differences in our DFT code, 4 runs (144 atoms): 752 to 1,347 s each on 16 vCPUs (AMD EPYC, Intel Xeon)."]}